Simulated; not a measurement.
{"formula": "AgFe2I2Br6", "space_group": "P-1", "property": "effective masses", "method": {"name": "r²SCAN+U+rVV10 without spin–orbit coupling or phonons, as the bare bands' conductivity masses, averaged over each edge's carriers at 300 K", "program": "The DFT code and BoltzTraP2 26.3.1", "known_error": "We have no test on magnets, whose masses depend strongly on the functional and the U."}, "notes": ["A carrier's mass is the harmonic mean over directions.", "The distance to the next band is the least at one k-point, among the states within 0.1 eV of the edge.", "Spin–orbit coupling on its heavy atoms can change the masses markedly.", "The moments are held in their order, which a real crystal may have lost at 300 K. Another order, even of nearly the same energy, can halve or double a heavy mass.", "Values are capped at 50 mₑ. A heavier mass is only rough, and the interpolation's noise can make it far too light.", "These masses can depend strongly on the U, and with the same U two codes differed by a quarter in one of our tests. Real carriers in such a crystal may hop as small polarons, which are left out.", "The remaining notes are on the crystal's structure and ground state.", "In our tests on five chlorides and bromides, the gap in r²SCAN with a U was up to 1.5 eV too narrow.", "r²SCAN+U+rVV10 can choose the wrong magnetic order, or give one to a crystal that really has none."], "caution": "The crystal's structure or ground state is in some doubt; see the notes after the results.", "structure": {"cell": {"a": 6.664, "b": 11.282, "c": 11.48, "alpha": 117.5, "beta": 90.16, "gamma": 94.67}, "sites": [["Ag", "1a", 0, 0, 0], ["Ag", "1f", 0.5, 0, 0.5], ["Fe", "2i", 0.0336, 0.2298, 0.7624], ["Fe", "2i", 0.4605, 0.7628, 0.7386], ["I", "2i", 0.1115, 0.5004, 0.8863], ["I", "2i", 0.3675, 0.505, 0.6476], ["Br", "2i", 0.1739, 0.1557, 0.5579], ["Br", "2i", 0.1879, 0.1943, 0.2483], ["Br", "2i", 0.1955, 0.165, 0.9001], ["Br", "2i", 0.3093, 0.8291, 0.5963], ["Br", "2i", 0.3162, 0.8122, 0.2508], ["Br", "2i", 0.3232, 0.8496, 0.947]], "relaxed_in": "r²SCAN+U+rVV10 (U = 2.5 eV on Fe)", "starting_structure": "a calculated one from the Alexandria database"}, "values": {"electron_mass_mₑ": 0.36, "electron_masses_by_direction_mₑ": {"along [10−1]": 0.12, "at 2° from the normal to the ac plane": "over 50", "at 30° from [101]": "over 50"}, "electron_density_of_states_mass_mₑ": 3.8, "effective_density_of_conduction_states_at_300_K_per_cm3": 1.9e+20, "distance_to_the_next_conduction_band_of_its_spin_eV": 0.24, "hole_mass_mₑ": 0.43, "hole_masses_by_direction_mₑ": {"along [10−1]": 0.14, "at 8° from [1−10]": 20, "at 11° from [111]": 25}, "hole_density_of_states_mass_mₑ": 4.3, "effective_density_of_valence_states_at_300_K_per_cm3": 2.3e+20, "distance_to_the_next_valence_band_of_its_spin_eV": 0.01}, "ground_state": {"method": "r²SCAN+U+rVV10", "program": "dft", "energy_above_hull_meV_per_atom": 110, "magnetic_order": "antiferromagnetic"}, "notes_on_the_results": {"notes": ["Electrons: 0.12 mₑ along [10−1], 62 at 2° from the normal to the ac plane and 300 at 30° from [101], with a harmonic mean of 0.36. Their density-of-states mass, with all bands and valleys, is 3.80 mₑ. At the edge's own wavevector, the next band of its spin lies 0.37 eV higher. Among the states within 0.1 eV of the edge, that vertical distance falls to about 0.24 eV.", "The magnetic cell is twice as large as the crystal's primitive cell. That folds the bands, so the next band can be the same one, brought from another wavevector.", "The interpolation failed our checks on a uniform k-mesh of 36 points, so these masses are from one of 112, with any finer points near the band edges.", "The remaining notes are on the crystal's structure and ground state.", "The crystal's relaxation began in space group P-3 with 11 atoms in the primitive cell, and didn't keep that symmetry.", "The pattern of the opposed spins is in doubt, since the order that was lowest in rougher runs seems to lack a change of structure by which the ground state gained.", "Against the structure on which the magnetic orders were first compared, the lowest one's relaxation strains the crystal by up to 13.6% and shifts atoms by up to 1.04 Å."]}, "run_times": {"this_property": ["r²SCAN+U+rVV10 single point with band energies, 30 runs (44 atoms, 128 k-points, spin-polarised): from 4.8 min (bands at 2 k-points) to 26 min (bands at 135 k-points) on 16 vCPUs, summing to 5.9 h.", "BoltzTraP2, band interpolation and Boltzmann transport (44 atoms, 26 bands, 684 irreducible k-points): 22 s on 4 vCPUs (AMD EPYC).", "BoltzTraP2, band interpolation and Boltzmann transport (44 atoms, 26 bands, 1,990 irreducible k-points): 64 s on 32 vCPUs (AMD EPYC).", "Together these used 94 vCPU-hours."]}}